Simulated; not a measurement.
{"formula": "Sr4Fe4O11", "space_group": "Cmmm", "property": "a calculation that gave no result", "of": {"calculation": "magnetocrystalline anisotropy", "settings": {"functional": "r2SCAN", "self-consistent": false}}, "method": {"name": "magnetocrystalline anisotropy, for the crystal as relaxed in r²SCAN+U (U = 2.5 eV on Fe)", "program": "dft"}, "notes": ["The remaining notes are on the crystal's structure and ground state.", "In our tests on oxides, the gap in r²SCAN with a U missed measured ones by 0.5 eV on average, and was about as often too wide as too narrow.", "r²SCAN+U can choose the wrong magnetic order, or give one to a crystal that really has none."], "structure": {"cell": {"a": 7.689, "b": 10.996, "c": 5.48}, "sites": [["Sr", "2a", 0, 0, 0], ["Sr", "2b", 0.5, 0, 0], ["Sr", "4j", 0, 0.2589, 0.5], ["Fe", "4e", 0.25, 0.25, 0], ["Fe", "4h", 0.2529, 0, 0.5], ["O", "2c", 0.5, 0, 0.5], ["O", "4i", 0, 0.271, 0], ["O", "16r", 0.2237, 0.1196, 0.2628]], "relaxed_in": "r²SCAN+U (U = 2.5 eV on Fe)", "starting_structure": "a measured one from the Crystallography Open Database"}, "ground_state": {"method": "r²SCAN+U", "program": "dft", "energy_above_hull_meV_per_atom": 0, "magnetic_order": "antiferromagnetic"}, "notes_on_the_results": {"notes": ["The anisotropy is not settled, since the spins' response to spin–orbit coupling comes out unstable. An unstable response may be the method's fault, or the calculated collinear order may be no minimum."]}, "run_times": {"this_calculation": ["r²SCAN single point with force-theorem magnetic anisotropy, stopped by an error, 3 runs (38 atoms, 32 k-points, spin-polarised): 59 s to 3.6 min each on 16 vCPUs, summing to 5.9 min."]}}